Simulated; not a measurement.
{"formula": "Sr3Pd3Ag", "space_group": "Cmcm", "property": "Bader charges", "method": {"name": "r²SCAN, with Bader's analysis of the density", "program": "our DFT code", "known_error": "In our tests on over 100 crystals, our DFT code's and VASP's mean charges of an element differed by 0.01 e in the median, and by about 0.3 e at most, in perchlorates, where our DFT code's match a calculation with all the electrons."}, "notes": ["Sites are numbered by element in the order of the structure's list, and are given only where an element's atoms differ by 0.05 e or more.", "A Bader charge is not an oxidation state: in a salt it's usually smaller, and in an alloy it also counts how the atoms share the space.", "Our own script averages the atoms' charges, and gives any maximum of the density on a bond between two like atoms of a non-metal or metalloid to those atoms.", "Electrons between the atoms, as in an electride, count as an atom's unless the density has a maximum there."], "values": {"mean_charges_e": {"Sr": 1.3, "Pd": -1.13, "Ag": -0.52}, "charges_of_unlike_sites_e": {"Pd1": -1.36, "Pd2": -1.01}, "mean_basin_volumes_Å3": {"Sr": 20.6, "Pd": 29.8, "Ag": 26.7}}, "structure": {"cell": {"a": 4.524, "b": 10.862, "c": 14.481}, "sites": [["Sr", "4c", 0, 0.0106, 0.25], ["Sr", "8f", 0, 0.292, 0.1017], ["Pd", "4c", 0, 0.7125, 0.25], ["Pd", "8f", 0, 0.4187, 0.5893], ["Ag", "4a", 0, 0, 0]], "relaxed_in": "r²SCAN", "starting_structure": "a calculated one from the Alexandria database"}, "ground_state": {"method": "r²SCAN", "program": "our DFT code", "energy_above_hull_meV_per_atom": 14, "magnetic_order": "none"}, "run_times": {"this_property": ["Our DFT code, r²SCAN single point with Bader charges (14 atoms, 288 k-points): 18 s on 16 vCPUs (AMD EPYC)."]}}